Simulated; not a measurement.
{"formula": "Cu2NiSnSe4", "space_group": "C2", "property": "magnetic moments under pressure", "method": {"name": "r²SCAN, from cells of slightly less and more volume with the shape and atoms relaxed, at 0 K", "program": "dft", "known_error": "In our tests of r²SCAN on three strongly magnetic metals, the net moment's fall with pressure was within 12% of the measured one in two of them, but three times too small in YFe₂, and in 29 crystals whose d ln m/d ln V was 1 or more, another meta-GGA found no magnetic order in half, and typically differed by a factor of two in the rest."}, "notes": ["The values leave out spin–orbit coupling.", "The remaining notes are on the crystal's structure and ground state.", "Without a U, r²SCAN can turn an insulating sulfide or selenide with moments into a metal, as r²SCAN did GaV₄S₈ in our tests, though most such metals had no gap in HSE06 either.", "r²SCAN can give a metal moments that are too large, or that the real one lacks, and can choose the wrong order."], "values": {"log_moment_slope_with_log_volume": 0.71, "hydrostatic_bulk_modulus_GPa": 63.4}, "structure": {"cell": {"a": 12.477, "b": 5.533, "c": 5.7, "beta": 115.2}, "sites": [["Cu", "4c", 0.2465, 0, 0.2379], ["Ni", "2a", 0, 0.5356, 0], ["Sn", "2b", 0, 0.0153, 0.5], ["Se", "4c", 0.1283, 0.2744, 0.9033], ["Se", "4c", 0.136, 0.7326, 0.3815]], "relaxed_in": "r²SCAN", "starting_structure": "a calculated one from the Alexandria database"}, "ground_state": {"method": "r²SCAN", "program": "dft", "energy_above_hull_meV_per_atom": 24, "magnetic_order": "antiferromagnetic"}, "notes_on_the_results": {"notes": ["With 2% less and more volume (steps of 0.02 in ln V), and the shape and atoms relaxed, in the same magnetic order, the pressure changes by +1.32 and −1.21 GPa, which is a bulk modulus of 63.4 GPa. Each 1% of volume changes a by 0.37%, b by 0.36% and c by 0.27%, and the angles too.", "The integral of the spin density's size, which is 0.21 μB per atom, changes by −1.44% when squeezed and by +1.41% when stretched, so d ln m/d ln V is 0.71.", "The remaining notes are on the crystal's structure and ground state.", "The crystal's relaxation began in space group I-42m with 8 atoms in the primitive cell, and didn't keep that symmetry."]}, "run_times": {"this_property": ["r²SCAN relaxation in a fixed cell, 7 runs (16 atoms, 288 k-points, spin-polarised): from 1.8 min to 6.2 min (both of those: 4 steps) on 16 vCPUs, summing to 26 min."]}}